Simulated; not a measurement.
{"formula": "RbSbS2", "space_group": "P-1", "property": "infrared spectrum", "method": {"name": "r²SCAN+rVV10, from the harmonic vibrations at Γ and the Born charges, with the response to a field in r²SCAN", "program": "dft", "known_error": "In our tests of r²SCAN on 200 measured infrared and Raman lines of 41 crystals, half of the frequencies were within 1.6% and nine in ten within 7%, soft ones worst, but no intensity was compared with a measurement."}, "notes": ["By symmetry, the optical modes are 24Ag, seen in Raman spectra alone; and 21Au, seen in infrared spectra alone.", "Only a few kinds of bond are examined in naming a mode's motion, so it may also stretch others.", "The lines are at their harmonic, transverse frequencies. Stability away from Γ wasn't calculated. Intensities are areas, averaged over directions and for a mole of the formula as it's written. A relative one has the largest as 100, and is null where symmetry forbids the line. Only the main shares of the kinetic energy are given.", "The values leave out spin–orbit coupling.", "The remaining notes are on the crystal's structure and ground state.", "A measured crystal that otherwise matches it is reported with a distortion to a lower symmetry, which the calculated one lacks.", "The gap in r²SCAN+rVV10 is typically 20 to 30% too narrow, by our tests."], "caution": "The crystal's structure or ground state is in some doubt; see the notes after the results.", "structure": {"cell": {"a": 6.45, "b": 6.467, "c": 12.095, "alpha": 101.11, "beta": 99.47, "gamma": 103.97}, "sites": [["Rb", "2i", 0.1702, 0.4361, 0.3466], ["Rb", "2i", 0.2118, 0.8907, 0.0778], ["Sb", "2i", 0.2843, 0.9877, 0.5868], ["Sb", "2i", 0.3051, 0.4161, 0.8463], ["S", "2i", 0.2611, 0.0235, 0.8179], ["S", "2i", 0.2915, 0.3754, 0.6239], ["S", "2i", 0.3056, 0.4226, 0.0922], ["S", "2i", 0.3285, 0.983, 0.3665]], "relaxed_in": "r²SCAN+rVV10", "starting_structure": "a calculated one from the Materials Project"}, "values": {"infrared_active_lines": 21, "strongest_line_cm-1": 123, "its_intensity_km_per_mol": 386, "total_intensity_km_per_mol": 1287, "highest_polar_longitudinal_frequency_cm-1": 365, "lines": [{"frequency_cm-1": 32, "symmetry": "Au", "relative_intensity": 10, "raman_active": false, "kinetic_energy": "Sb 65%, S 21%"}, {"frequency_cm-1": 38, "symmetry": "Au", "relative_intensity": 0, "raman_active": false, "kinetic_energy": "Sb 39%, Rb 38%, S 23%"}, {"frequency_cm-1": 41, "symmetry": "Ag", "relative_intensity": null, "raman_active": true, "kinetic_energy": "Sb 59%, S 23%, Rb 17%"}, {"frequency_cm-1": 45, "symmetry": "Ag", "relative_intensity": null, "raman_active": true, "kinetic_energy": "Sb 56%, Rb 29%, S 16%"}, {"frequency_cm-1": 50, "symmetry": "Ag", "relative_intensity": null, "raman_active": true, "kinetic_energy": "Rb 68%, S 17%"}, {"frequency_cm-1": 57, "symmetry": "Ag", "relative_intensity": null, "raman_active": true, "kinetic_energy": "Rb 52%, Sb 37%"}, {"frequency_cm-1": 58, "symmetry": "Au", "relative_intensity": 0, "raman_active": false, "kinetic_energy": "Rb 82%"}, {"frequency_cm-1": 61, "symmetry": "Ag", "relative_intensity": null, "raman_active": true, "kinetic_energy": "Rb 69%, S 16%, Sb 15%"}, {"frequency_cm-1": 63, "symmetry": "Au", "relative_intensity": 2, "raman_active": false, "kinetic_energy": "Rb 68%, Sb 19%"}, {"frequency_cm-1": 65, "symmetry": "Ag", "relative_intensity": null, "raman_active": true, "kinetic_energy": "Rb 43%, Sb 39%, S 18%"}, {"frequency_cm-1": 69, "symmetry": "Ag", "relative_intensity": null, "raman_active": true, "kinetic_energy": "Rb 63%, Sb 28%"}, {"frequency_cm-1": 74, "symmetry": "Ag", "relative_intensity": null, "raman_active": true, "kinetic_energy": "Rb 82%"}, {"frequency_cm-1": 76, "symmetry": "Au", "relative_intensity": 0, "raman_active": false, "kinetic_energy": "Rb 63%, Sb 30%"}, {"frequency_cm-1": 82, "symmetry": "Au", "relative_intensity": 1, "raman_active": false, "kinetic_energy": "Rb 56%, Sb 33%"}, {"frequency_cm-1": 83, "symmetry": "Ag", "relative_intensity": null, "raman_active": true, "kinetic_energy": "Rb 72%, Sb 21%"}, {"frequency_cm-1": 86, "symmetry": "Au", "relative_intensity": 5, "raman_active": false, "kinetic_energy": "Rb 55%, Sb 36%"}, {"frequency_cm-1": 92, "symmetry": "Au", "relative_intensity": 5, "raman_active": false, "kinetic_energy": "Rb 66%, Sb 26%"}, {"frequency_cm-1": 102, "symmetry": "Ag", "relative_intensity": null, "raman_active": true, "kinetic_energy": "Sb 56%, Rb 30%"}, {"frequency_cm-1": 111, "symmetry": "Ag", "relative_intensity": null, "raman_active": true, "kinetic_energy": "Sb 71%, S 18%"}, {"frequency_cm-1": 117, "symmetry": "Au", "relative_intensity": 41, "raman_active": false, "kinetic_energy": "Sb 52%, S 34%"}, {"frequency_cm-1": 123, "symmetry": "Au", "relative_intensity": 100, "raman_active": false, "kinetic_energy": "S 62%, Sb 29%"}, {"frequency_cm-1": 123, "symmetry": "Ag", "relative_intensity": null, "raman_active": true, "kinetic_energy": "Sb 76%"}, {"frequency_cm-1": 133, "symmetry": "Ag", "relative_intensity": null, "raman_active": true, "kinetic_energy": "S 80%, Rb 18%"}, {"frequency_cm-1": 141, "symmetry": "Au", "relative_intensity": 24, "raman_active": false, "kinetic_energy": "S 77%, Rb 17%"}, {"frequency_cm-1": 146, "symmetry": "Ag", "relative_intensity": null, "raman_active": true, "kinetic_energy": "S 83%"}, {"frequency_cm-1": 150, "symmetry": "Au", "relative_intensity": 20, "raman_active": false, "kinetic_energy": "S 82%"}, {"frequency_cm-1": 154, "symmetry": "Ag", "relative_intensity": null, "raman_active": true, "kinetic_energy": "S 88%"}, {"frequency_cm-1": 170, "symmetry": "Au", "relative_intensity": 6, "raman_active": false, "kinetic_energy": "S 86%"}, {"frequency_cm-1": 180, "symmetry": "Ag", "relative_intensity": null, "raman_active": true, "kinetic_energy": "S 84%"}, {"frequency_cm-1": 184, "symmetry": "Au", "relative_intensity": 8, "raman_active": false, "kinetic_energy": "S 88%"}, {"frequency_cm-1": 187, "symmetry": "Ag", "relative_intensity": null, "raman_active": true, "kinetic_energy": "S 89%"}, {"frequency_cm-1": 204, "symmetry": "Au", "relative_intensity": 7, "raman_active": false, "kinetic_energy": "S 88%"}, {"frequency_cm-1": 204, "symmetry": "Ag", "relative_intensity": null, "raman_active": true, "kinetic_energy": "S 91%"}, {"frequency_cm-1": 225, "symmetry": "Au", "relative_intensity": 6, "raman_active": false, "kinetic_energy": "S 95%", "motion": "stretches Sb–S"}, {"frequency_cm-1": 227, "symmetry": "Ag", "relative_intensity": null, "raman_active": true, "kinetic_energy": "S 99%", "motion": "stretches Sb–S"}, {"frequency_cm-1": 232, "symmetry": "Au", "relative_intensity": 10, "raman_active": false, "kinetic_energy": "S 92%", "motion": "stretches Sb–S"}, {"frequency_cm-1": 248, "symmetry": "Ag", "relative_intensity": null, "raman_active": true, "kinetic_energy": "S 86%", "motion": "stretches Sb–S"}, {"frequency_cm-1": 306, "symmetry": "Au", "relative_intensity": 43, "raman_active": false, "kinetic_energy": "S 76%, Sb 24%", "motion": "stretches Sb–S"}, {"frequency_cm-1": 306, "symmetry": "Ag", "relative_intensity": null, "raman_active": true, "kinetic_energy": "S 81%, Sb 19%", "motion": "stretches Sb–S"}, {"frequency_cm-1": 310, "symmetry": "Au", "relative_intensity": 15, "raman_active": false, "kinetic_energy": "S 81%, Sb 19%", "motion": "stretches Sb–S"}, {"frequency_cm-1": 316, "symmetry": "Ag", "relative_intensity": null, "raman_active": true, "kinetic_energy": "S 77%, Sb 23%", "motion": "stretches Sb–S"}, {"frequency_cm-1": 340, "symmetry": "Ag", "relative_intensity": null, "raman_active": true, "kinetic_energy": "S 84%, Sb 16%", "motion": "stretches Sb–S"}, {"frequency_cm-1": 342, "symmetry": "Au", "relative_intensity": 20, "raman_active": false, "kinetic_energy": "S 81%, Sb 19%", "motion": "stretches Sb–S"}, {"frequency_cm-1": 343, "symmetry": "Ag", "relative_intensity": null, "raman_active": true, "kinetic_energy": "S 86%", "motion": "stretches Sb–S"}, {"frequency_cm-1": 351, "symmetry": "Au", "relative_intensity": 11, "raman_active": false, "kinetic_energy": "S 81%, Sb 19%", "motion": "stretches Sb–S"}]}, "ground_state": {"method": "r²SCAN+rVV10", "program": "dft", "energy_above_hull_meV_per_atom": 0, "magnetic_order": "none"}, "notes_on_the_results": {"notes": ["The Born charges, as means over directions and each element's atoms, are 1.33 for Rb, 2.70 for Sb and −2.02 for S. A line's dipole needn't follow from the mean Born charges, since their principal values run from 0.90 to 5.40 for Sb and from −3.54 to −0.73 for S.", "The remaining notes are on the crystal's structure and ground state.", "Only estimates put some other structures of this formula higher, so one may still be lower. They rest partly on a stored DFT result in the DFT code's r²SCAN, shifted by a fit to the scale of the DFT code's r²SCAN+rVV10, and partly on a structure that a learned potential relaxed, and DFT didn't."]}, "run_times": {"this_property": ["r²SCAN+rVV10 finite-difference Γ-point phonons with their ground state (16 atoms, 40 k-points): 8.0 min on 16 vCPUs (Intel Xeon).", "r²SCAN DFPT permittivity and Born charges with their ground state (16 atoms, 40 k-points, further k-points of its own for the field's response): 21 s on 16 vCPUs (AMD EPYC).", "Together these used 2.2 vCPU-hours."]}}